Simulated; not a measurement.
{"formula": "Rb2CoFeSe4", "space_group": "Fddd", "property": "Bader charges", "method": {"name": "r²SCAN+rVV10, with Bader's analysis of the density", "program": "our DFT code", "known_error": "In our tests on over 100 crystals, our DFT code's and VASP's mean charges of an element differed by 0.01 e in the median, and by about 0.3 e at most, in perchlorates, where our DFT code's match a calculation with all the electrons."}, "notes": ["A Bader charge is not an oxidation state: in a salt it's usually smaller, and in an alloy it also counts how the atoms share the space.", "Our own script averages the atoms' charges, and gives any maximum of the density on a bond between two like atoms of a non-metal or metalloid to those atoms.", "Electrons between the atoms, as in an electride, count as an atom's unless the density has a maximum there.", "The remaining notes are on the crystal's structure and ground state.", "Without a U, r²SCAN+rVV10 can turn an insulating sulfide or selenide with moments into a metal, as r²SCAN did GaV₄S₈ in our tests, though most such metals had no gap in HSE06 either.", "r²SCAN+rVV10 can give a metal moments that are too large, or that the real one lacks, and can choose the wrong order."], "caution": "The crystal's structure or ground state is in some doubt; see the notes after the results.", "values": {"mean_charges_e": {"Rb": 0.82, "Co": 0.69, "Fe": 0.94, "Se": -0.81}, "mean_basin_volumes_Å3": {"Rb": 28.1, "Co": 13.1, "Fe": 12.6, "Se": 36.2}}, "structure": {"origin_choice": 2, "cell": {"a": 5.652, "b": 13.477, "c": 23.811}, "sites": [["Rb", "16g", 0.125, 0.125, 0.4454], ["Co", "8a", 0.125, 0.125, 0.125], ["Fe", "8b", 0.125, 0.125, 0.625], ["Se", "32h", 0.1241, 0.277, 0.3198]], "relaxed_in": "r²SCAN+rVV10", "starting_structure": "a calculated one from the Alexandria database"}, "ground_state": {"method": "r²SCAN+rVV10", "program": "our DFT code", "energy_above_hull_meV_per_atom": 19, "magnetic_order": "ferrimagnetic", "kind_of_order_is_decided_in_this_method": false}, "notes_on_the_results": {"notes": ["The remaining notes are on the crystal's structure and ground state.", "The magnetic order is undecided, since the lowest states are too close to rank with confidence."]}, "run_times": {"this_property": ["Our DFT code, r²SCAN+rVV10 single point with Bader charges (16 atoms, 240 k-points, spin-polarised): 2.4 min on 16 vCPUs (Intel Xeon)."]}}